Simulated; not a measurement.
{"formula": "ScHf2P", "space_group": "Cmcm", "property": "plasma frequency and Fermi velocity", "method": {"name": "r²SCAN", "program": "The DFT code and BoltzTraP2 26.3.1", "known_error": "In our tests on 28 metals, its plasma frequencies missed the measured ones by 13% in the median and were mostly too high, most of all in the magnets Fe and FeSn, at 1.7 and 2.6 times the measured."}, "notes": ["BoltzTraP2 interpolated the bands from 238 irreducible k-points. The sums over the Fermi surface are at 300 K, without spin–orbit coupling. The plasma frequency is Drude's, unscreened. All electrons are taken to have one mean free path λ, which isn't calculated. Correlations that make electrons heavier are left out.", "These are the figures of the magnetic order that is given, and can change much with that order."], "caution": "The crystal's structure or ground state is in some doubt; see the notes after the results.", "structure": {"cell": {"a": 3.543, "b": 10.626, "c": 8.309}, "sites": [["Sc", "4c", 0, 0.066, 0.25], ["Hf", "8f", 0, 0.3605, 0.047], ["P", "4c", 0, 0.7649, 0.25]], "relaxed_in": "r²SCAN", "starting_structure": "a calculated one from the Alexandria database"}, "values": {"plasma_frequency_eV": 2.84, "rms_fermi_velocity_1e5_m_per_s": 3.47, "resistivity_times_mean_free_path_1e-16_ohm_m2": 23.2, "lowest_plasma_frequency_eV": 1.63, "highest_plasma_frequency_eV": 3.9, "resistivity_times_mean_free_path_along_best_axis_1e-16_ohm_m2": 12.7, "resistivity_times_mean_free_path_along_worst_axis_1e-16_ohm_m2": 69.9, "spin_polarisation_of_current_percent": 22}, "ground_state": {"method": "r²SCAN", "program": "dft", "energy_above_hull_meV_per_atom": 51, "magnetic_order": "ferromagnetic", "kind_of_order_is_decided_in_this_method": false}, "notes_on_the_results": {"notes": ["The plasma frequency is 3.90 eV along a, 2.51 along c and 1.63 along b, with a root mean square of 2.84.", "The resistivity times λ is 12.7 × 10⁻¹⁶ Ω m² along a, 27.7 along c and 69.9 along b, with a harmonic mean of 23.2.", "The mean plasma frequency is 2.22 eV for the majority spin and 1.77 eV for the minority spin, which add in squares. In these sums the two spins have 0.27 and 0.24 states per eV and atom, with root-mean-square velocities of 3.72 and 3.16 × 10⁵ m/s. With one relaxation time, the current's spin polarisation is 22%, in favour of the majority spin.", "The remaining notes are on the crystal's structure and ground state.", "The magnetic order is undecided, since the lowest states are too close to rank with confidence. DFT often gives a metal weak moments that the real one lacks, so this one's may not be real."]}, "run_times": {"this_property": ["r²SCAN single point with band energies, 3 runs (8 atoms, 576 k-points, spin-polarised): from 19 s (bands at 88 k-points) to 39 s (bands at 320 k-points) on 16 vCPUs (AMD EPYC), summing to 82 s.", "BoltzTraP2, band interpolation and Boltzmann transport, 2 runs (8 atoms, 11 bands): 4 s (88 irreducible k-points) and 6 s (238 irreducible k-points) on 4 vCPUs (AMD EPYC).", "Together these used 23 vCPU-minutes."]}}